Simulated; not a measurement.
{"formula": "Ba3Ga2Si3", "space_group": "Cmcm", "property": "electric field gradients and quadrupole couplings", "method": {"name": "r²SCAN", "program": "dft", "known_error": "In our tests on 74 crystals, 83 quadrupole couplings of various elements lay typically 10% from the measured ones, and within 25% four times in five, though small ones can be far off."}, "notes": ["The gradients are for atoms at rest. Vzz is the tensor's principal value of largest size. A coupling is the size of eQVzz/h, for the isotope's tabulated quadrupole moment Q (Stone, IAEA, INDC(NDS)-0833, 2021). A site's number counts its element's sites in the structure's order."], "caution": "Some of these results are doubtful; see the notes after them.", "structure": {"cell": {"a": 4.314, "b": 12.512, "c": 16.48}, "sites": [["Ba", "4c", 0, 0.0072, 0.25], ["Ba", "8f", 0, 0.333, 0.0943], ["Ga", "8f", 0, 0.3799, 0.6168], ["Si", "4c", 0, 0.7219, 0.25], ["Si", "8f", 0, 0.0644, 0.0521]], "relaxed_in": "r²SCAN", "starting_structure": "a calculated one from the Alexandria database"}, "values": {"sites": {"Ba1": {"Vzz_1e21_V_per_m2": 7.79, "asymmetry": 0.79, "isotope": "137Ba", "quadrupole_coupling_size_MHz": 44.5, "highest_NQR_line_MHz": 24.4}, "Ba2": {"Vzz_1e21_V_per_m2": -6.1, "asymmetry": 0.7, "isotope": "137Ba", "quadrupole_coupling_size_MHz": 34.8, "highest_NQR_line_MHz": 18.8}, "Ga": {"Vzz_1e21_V_per_m2": -2.69, "asymmetry": 0.2, "Vzz_axis": "at 85° to its shortest bond (to Si)", "isotope": "69Ga", "quadrupole_coupling_size_MHz": 11.1, "highest_NQR_line_MHz": 5.59}, "Si1": {"Vzz_1e21_V_per_m2": 2.26, "asymmetry": 0.15}, "Si2": {"Vzz_1e21_V_per_m2": -2.02, "asymmetry": 0.33}}}, "ground_state": {"method": "r²SCAN", "program": "dft", "energy_above_hull_meV_per_atom": 98, "magnetic_order": "none"}, "notes_on_the_results": {"notes": ["By Löwdin's projections, Ga's p orbital along the axis of Vzz holds 0.86 electrons, and the two across it 0.71 each on average. These counts move charge from anions to cations, so they compare only between sites with like neighbours, and to about 0.03 electron. In our tests an imbalance of under 0.2 electron followed the gradient poorly.", "At Ba1, Ba2, Si1 and Si2, a coarser mesh of k-points may change the gradient by up to a quarter, or by 0.04 × 10²¹ V/m² where it is small."]}, "run_times": {"this_property": ["r²SCAN single point with electric field gradients, 2 runs (16 atoms): 16 s (192 k-points) and 29 s (450 k-points) on 16 vCPUs (Intel Xeon).", "r²SCAN single point (16 atoms, 192 k-points): 24 s on 16 vCPUs (Intel Xeon).", "Together these used 18 vCPU-minutes."]}}